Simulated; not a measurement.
{"formula": "GaP", "space_group": "F-43m", "property": "point defect", "of": {"defect": "P vacancy"}, "method": {"name": "r²SCAN supercell at one k-point, searched from several starting structures in PBEsol, corrected for its size, and set against HSE06's band edges, with the energies of the states that are stable or nearly so from a larger supercell of 128 atoms", "program": "VASP 6.6.1, with our DFT code for the band edges and the permittivity, and pydefect 0.10.1 for the correction", "known_error": "Seven anion vacancies' levels were 0.6 eV from measured ones on average; formation energies were 0.5 eV off for Schottky and Frenkel pairs, nearly all in halides, and a like calculation of neutral oxygen vacancies was 0.8 eV off; those tests had no larger supercell."}, "notes": ["The remaining notes are on the crystal's structure and ground state.", "The gap in r²SCAN is typically 20 to 30% too narrow, by our tests."], "caution": "Some of these results are doubtful; see the notes after them.", "values": {"host_band_gap_eV": 2.27, "stable_charges": [1, 0, -1, -2, -3], "further_charges_may_be_stable": true, "transition_levels": [{"charges": "+1/0", "above_valence_band_eV": 1.19, "below_conduction_band_eV": 1.08}, {"charges": "0/-1", "above_valence_band_eV": 1.36, "below_conduction_band_eV": 0.91}, {"charges": "-1/-2", "above_valence_band_eV": 1.7, "below_conduction_band_eV": 0.57}, {"charges": "-2/-3", "above_valence_band_eV": 2.08, "below_conduction_band_eV": 0.18}], "formation_energy_with_fermi_level_at_valence_band_top_eV": {"+1": 1.76, "0": 2.95, "-1": 4.31, "-2": 6.01, "-3": 8.09}, "formation_energy_with_fermi_level_in_mid_gap_eV": 2.89, "growth_for_these_energies": {"favours_the_defect": "most", "chemical_potentials_from_elements_at_0_K_eV": {"P": -1.05}, "in_equilibrium_with": ["elemental Ga"]}, "opposite_growth": {"chemical_potentials_from_elements_at_0_K_eV": {"P": 0.0}, "in_equilibrium_with": ["elemental P"], "adds_to_formation_energy_eV": 1.05}, "unpaired_electrons": {"+1": 0, "0": 1, "-1": 0, "-2": 1, "-3": 0}, "capture_of_a_carrier": {"charge_before": 0, "captures": "hole", "zero_phonon_line_eV": 1.19, "relaxation_energy_eV": 0.39, "mean_phonon_energy_meV": 20, "huang_rhys_factor": 19.4, "classical_barrier_to_nonradiative_capture_eV": 0.41, "emission_peak_if_radiative_eV": 0.8, "emission_width_at_300_K_eV": 0.34}}, "structure": {"cell": {"a": 5.452}, "sites": [["Ga", "4a", 0, 0, 0], ["P", "4c", 0.25, 0.25, 0.25]], "relaxed_in": "r²SCAN", "starting_structure": "a measured one from the Crystallography Open Database"}, "ground_state": {"method": "r²SCAN", "program": "our DFT code", "energy_above_hull_meV_per_atom": 0, "magnetic_order": "none"}, "notes_on_the_results": {"notes": ["Charges from +3 to −3 were calculated, in a supercell of 54 atoms whose images lie 11.6 Å apart. There, at one mean-value k-point, away from Γ, VASP relaxed 18 defect structures with PBEsol, and then, with r²SCAN, the best at each charge that the defect held. A relaxation stops, often at its first step in the second functional, once it is predicted to gain under 4 meV more in the first or 8 meV in the second, and that gain is counted. One that runs out of steps may have up to 50 meV left. The size correction (after Kumagai and Oba) uses a static permittivity of 11.4.", "Aligned by the mean electrostatic potential, HSE06's valence-band top lies 0.25 eV below r²SCAN's, and its conduction-band bottom 0.16 eV above r²SCAN's, whose gap is 1.85 eV with the supercell's settings. Unless it is said below, a deep level stays put while those edges move, so its depth changes by that edge's shift.", "With r²SCAN, VASP also relaxed the states that are stable or nearly so in a larger supercell, of 128 atoms whose images lie 15.4 Å apart, and corrected them likewise. That changed their energies by +0.15 eV at +1, +0.20 eV at 0, +0.22 eV at −1, +0.12 eV at −2 and +0.15 eV at −3. The results include those changes, while the structures, the relaxation that follows a capture and any other state's energy are the first cell's. Counting from the valence-band top, the first cell alone gave (+1/0) at 1.14 eV; (0/−1) at 1.33 eV; (−1/−2) at 1.81 eV; (−2/−3) at 2.05 eV. A still larger cell might move (−1/−2) and the formation energy by up to as much again, either way.", "At a charge of +1, its 4 nearest Ga (at first 2.36 Å away) move by up to 0.3 Å outwards and 0.2 Å inwards. At a charge of 0, with one unpaired electron and 57% of the atoms' spin on two Ga, its 4 nearest Ga (at first 2.36 Å away) move about 0.1 Å inwards. At a charge of −1, its 4 nearest Ga (at first 2.36 Å away) move by up to 0.3 Å outwards and 0.8 Å inwards. At a charge of −2, with one unpaired electron and 60% of the atoms' spin on three Ga, its 4 nearest Ga (at first 2.36 Å away) move about 0.4 Å inwards. At a charge of −3, its 4 nearest Ga (at first 2.36 Å away) move about 0.5 Å inwards.", "At a charge of 0 the defect can capture a hole from the valence-band top, which frees 1.19 eV. The atoms then move, by 6.2 amu^½ Å in mass-weighted distance, and give 0.39 eV to phonons, so the emission peaks at 0.80 eV. Of that relaxation, 0.04 eV is the correction for the cell's size, mostly for the ions' polarisation beyond it. The motion and its forces are only those within the cell. By the forces that set off that motion, the phonons' mean energy is 20 meV, and so the Huang–Rhys factor is 19. That makes the band 0.21 eV wide at half its height in the cold, and 0.34 eV at 300 K. The two states' parabolas cross 0.41 eV up, which is the classical barrier to capture without light. Any error in HSE06's gap passes into these energies. Stiff modes rule the phonons' mean energy, so the Huang–Rhys factor is a lower bound. In our tests in GaN, this method's emission peaks were 0.15 to 0.9 eV too low.", "That near the conduction-band bottom, and at so high a charge, (−2/−3) may not lie in the gap at all, given the error of the correction for the cell's size.", "With the Fermi level at the conduction-band bottom, Ga on P's site and a distant vacancy of Ga together cost 0.9 eV less, so there this vacancy may turn into such a pair.", "The size correction reaches 1.8 eV in the first supercell, so the energy at a charge of −3 is less sure. The charge 0 is stable by only 0.09 eV, which is within this method's error, so it may not be stable at all."]}, "run_times": {"this_property": ["Our DFT code, r²SCAN single point (2 atoms, 6×6×6 k-mesh): 5 s on 4 vCPUs (Intel Xeon).", "Our DFT code, HSE06 single point with band energies (2 atoms, 6×6×6 k-mesh, bands at 2 k-points): 8 s on 16 vCPUs (AMD EPYC).", "Our DFT code, r²SCAN single point with band energies (2 atoms, 432 k-points, bands at 4 k-points): 2 s on 4 vCPUs (AMD EPYC 9R45).", "Our DFT code, r²SCAN DFPT Γ-point phonons, permittivity and Born charges with their ground state (2 atoms, 7×7×7 k-mesh, 12×12×12 k-mesh for the density and further k-points of its own for the field's response): 9 s on 4 vCPUs (Intel Xeon 6975P-C).", "pydefect, finite-size charge corrections, 25 runs: 2 to 3 s each on 4 vCPUs, summing to 52 s.", "Its runs, timed or not, include those on the perfect crystal, and any on an element, but not those behind its hull of competing phases."]}}